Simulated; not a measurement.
{"formula": "ZrMo2O8", "space_group": "C2/m", "property": "infrared spectrum", "method": {"name": "r²SCAN+rVV10, from the harmonic vibrations at Γ and the Born charges, with the response to a field in r²SCAN", "program": "dft", "known_error": "In our tests of r²SCAN on 200 measured infrared and Raman lines of 41 crystals, half of the frequencies were within 1.6% and nine in ten within 7%, soft ones worst, but no intensity was compared with a measurement."}, "notes": ["By symmetry, the optical modes are 9Ag + 6Bg, seen in Raman spectra alone; and 6Au + 9Bu, seen in infrared spectra alone.", "The lines are at their harmonic, transverse frequencies. Stability away from Γ wasn't calculated. Only some are described one by one, mostly the strongest. Intensities are areas, averaged over directions and for a mole of the formula as it's written. A relative one has the largest as 100, and is null where symmetry forbids the line. Brackets give the direction of the field that is absorbed. Only the main shares of the kinetic energy are given. A line with no motion named may still stretch bonds.", "The remaining notes are on the crystal's structure and ground state.", "In a wide-gap oxide of Ti, V, Nb, Ta, Mo or W, the gap in r²SCAN+rVV10 is typically 0 to 15% below the measured edge of absorption, by our tests."], "caution": "The crystal's structure or ground state is in some doubt; see the notes after the results.", "values": {"infrared_active_lines": 15, "strongest_line_cm-1": 725, "its_intensity_km_per_mol": 5349, "total_intensity_km_per_mol": 16117, "highest_polar_longitudinal_frequency_cm-1": 991, "lines": [{"frequency_cm-1": 81, "symmetry": "Bg", "relative_intensity": null, "raman_active": true, "kinetic_energy": "O 84%, Mo 16%", "motion": "turns MoO₄ groups"}, {"frequency_cm-1": 182, "symmetry": "Bu (⊥ b)", "relative_intensity": 16, "raman_active": false, "kinetic_energy": "Zr 62%, O 26%"}, {"frequency_cm-1": 225, "symmetry": "Au (∥ b)", "relative_intensity": 22, "raman_active": false, "kinetic_energy": "O 56%, Zr 44%"}, {"frequency_cm-1": 234, "symmetry": "Bu (⊥ b)", "relative_intensity": 9, "raman_active": false, "kinetic_energy": "Zr 55%, O 31%"}, {"frequency_cm-1": 320, "symmetry": "Bu (⊥ b)", "relative_intensity": 6, "raman_active": false, "kinetic_energy": "O 74%, Zr 17%", "motion": "bends MoO₄ groups"}, {"frequency_cm-1": 391, "symmetry": "Bu (⊥ b)", "relative_intensity": 7, "raman_active": false, "kinetic_energy": "O 84%", "motion": "bends MoO₄ groups"}, {"frequency_cm-1": 725, "symmetry": "Au (∥ b)", "relative_intensity": 100, "raman_active": false, "kinetic_energy": "O 77%, Mo 23%", "motion": "stretches Mo–O antisymmetrically"}, {"frequency_cm-1": 741, "symmetry": "Bu (⊥ b)", "relative_intensity": 73, "raman_active": false, "kinetic_energy": "O 80%, Mo 19%", "motion": "stretches Mo–O antisymmetrically"}, {"frequency_cm-1": 841, "symmetry": "Bu (⊥ b)", "relative_intensity": 49, "raman_active": false, "kinetic_energy": "O 86%", "motion": "stretches Mo–O antisymmetrically"}, {"frequency_cm-1": 992, "symmetry": "Ag", "relative_intensity": null, "raman_active": true, "kinetic_energy": "O 99%", "motion": "stretches Mo–O symmetrically"}], "all_absorbing_lines_cm-1": [109, 136, 179, 182, 225, 234, 277, 320, 338, 355, 391, 725, 741, 841, 976], "their_relative_intensities": [5, 0, 4, 16, 22, 9, 6, 6, 1, 2, 7, 100, 73, 49, 1]}, "structure": {"cell": {"a": 9.713, "b": 6.024, "c": 5.384, "beta": 94.35}, "sites": [["Zr", "2a", 0, 0, 0], ["Mo", "4i", 0.3452, 0, 0.3171], ["O", "4i", 0.1612, 0, 0.2839], ["O", "4i", 0.3882, 0, 0.6324], ["O", "8j", 0.107, 0.2446, 0.8243]], "relaxed_in": "r²SCAN+rVV10", "starting_structure": "a calculated one from the Materials Project"}, "ground_state": {"method": "r²SCAN+rVV10", "program": "dft", "energy_above_hull_meV_per_atom": 26, "magnetic_order": "none"}, "notes_on_the_results": {"notes": ["The Born charges, as means over directions and each element's atoms, are 7.37 for Zr, 5.05 for Mo and −2.18 for O.", "The remaining notes are on the crystal's structure and ground state.", "The crystal's relaxation moved far from the starting structure.", "The crystal lies 26 meV per atom above another structure of this formula, a measured one (COD 1540280) in space group C2/c."]}, "run_times": {"this_property": ["r²SCAN+rVV10 finite-difference Γ-point phonons with their ground state (11 atoms, 72 k-points): 2.3 min on 16 vCPUs (AMD EPYC).", "r²SCAN DFPT permittivity and Born charges with their ground state (11 atoms, 72 k-points, 288-point k-mesh for the field's response in a reduced basis): 52 s on 16 vCPUs (AMD EPYC).", "Together these used 51 vCPU-minutes."]}}